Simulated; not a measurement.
{"film": "amorphous In–Ga–Zn oxide (In:Ga:Zn = 3:1:1)", "defect": "one added H", "method": "Plane-wave PAW DFT in VASP 6.6.1, with the potentials In_d, Ga_d_GW, Zn, O and H, at 450 eV, in a periodic amorphous cell of about 72 metal atoms, made self-consistent at the one k-point (¼, ¼, ¼). Each run begins with a rough one in PBEsol, which in a charged cell gives a BRMIX warning, as it starts from neutral atoms. Every run is a single point at a structure that r²SCAN relaxed in our DFT code, in a cell that a learned potential had quenched. A defect's structure is a minimum from a search about one site. It needn't be the lowest there, nor its charge the stable one. The cell has one defect for about 100 O, and a uniform background cancels any charge. Its O are matched to the perfect film's by the least movement, which also names any vacant site, and a distance from the defect is from the nearest of that site and its H. r²SCAN and LAK are meta-GGAs, and HSE06 is a screened hybrid. A shift is a core electron's binding energy, as XPS sees it, less its element's mean in the perfect cell. An initial-state shift has no hole, and is that of the depth of r²SCAN's 1s level, for the metals too. A shift with the hole comes from the cost in total energy of taking an electron from one atom's O 1s, In 3d, Ga 2p or Zn 2p shell and out of the cell, while the valence electrons relax, without spin, and the atoms and the other core electrons are held. That cost less the 1s level's depth is set against its mean over eight O, or two atoms of that metal, drawn at random from the perfect cell, and the difference is added to the initial-state shift. A defect's cell is aligned with the perfect one on the levels of the half of the atoms that lie furthest from the defect. The atoms described are any hydroxyl's O, the nearest metal to any H on metal and, where electrons are trapped, the nearby metal or pair of metals whose spheres gain most s electrons in r²SCAN. Beside an H, those must also match the metals that hold the electrons in our DFT code. If that leaves no O or no metal, the most changed one is added, which is that within 4 Å whose 1s level the defect moves most, up or down. In, Ga and Zn count as bonded to O within 2.65, 2.35 and 2.5 Å, and to H within 2.45, 2.2 and 2.25, and H to O within 1.3.", "film's_making": "The film is modelled by 8 cubic, periodic and stoichiometric cells of 168 atoms, with no surface and no hydrogen of their own. A learned potential cooled each from a melt, at 10 K/ps from 1,900 to 700 K, at no pressure. r²SCAN relaxed the cells to zero pressure, though a cube keeps a shear stress of about 1 GPa, and aged them: it put a vacancy (neutral, and +2) or a proton at each O, or a hydride beside each metal atom, relaxed, undid that and relaxed again, and kept any form that was over 0.04 eV lower with no O–O or metal–metal bond. A wider search can still find lower ones. A sputtered or ALD film isn't made so, and its structure may differ.", "known_errors": "An initial-state shift can have the wrong sign beside a defect: in our first 450 or so defects, r²SCAN's hole added 0.4 to 1.0 eV at a hydroxyl, and took 0.3 to 1.0 eV from a metal with trapped electrons, 0.2 ± 0.1 from a hydride's metal and 0.1 ± 0.2 from an O beside a vacancy. Beside a charged defect that was alone, with no free carriers, the shifts would be roughly 0.2 eV higher for each positive charge and lower for each negative one, which can be 100% of them, and that isn't added. The few drawn atoms leave the zero of the shifts with a hole unsure by about 0.04 eV, or 8% of a shift of 0.5 eV. In five defects' cells, a cutoff of 600 eV or four k-points moved r²SCAN's shifts by at most 0.01 eV, or 2% of their mean size. Between gases, such shifts were within about 5% of those of PySCF with all electrons, though each metal had only two or three gases. No larger cell was tried, and no second code has repeated a film.", "lab_check": "Against hydroxyls' measured O 1s shifts in eight crystalline hydroxides and oxyhydroxides, r²SCAN's were 14% (0.16 eV) off on average, mostly too small, which passes our bar of 25%. LAK's and HSE06's were 12% off. In amorphous InGaZnO₄, ZnGa₂O₄ and ZnAl₂O₄, seven separations of O 1s from a metal's line, less the same in that metal's own oxide, were 92% (0.23 eV) off in r²SCAN, which misses that bar, though the sources themselves scatter by 0.1 to 0.3 eV. The shifts of metal–metal bonds in GaSe and InSe had the right sign and were 33% too small, but are too few for a test. No shift at a vacancy or a hydride was checked.", "series": "XPS shifts: added H atoms in amorphous In–Ga–Zn oxide (In:Ga:Zn = 3:1:1)", "cell": {"name": "cell 7, site 151", "atoms_with_no_defect": "In42 Ga14 Zn14 O98", "side_Å": 12.91, "film's_density_g/cm³": 6.27}, "charge": "+1", "hydrogen_is": "a hydroxyl", "atoms_within_4_Å_of_the_defect_or_described_below,_by_their_numbers_in_this_cell,_xyz_in_Å": "H 168: 0.00 0.00 0.00; O 157: 0.32 -0.35 -0.87; O 78: 0.20 -0.50 1.63; In 27: 0.44 -2.26 0.31; In 20: 1.66 1.09 -1.61; O 127: -1.67 -2.00 -0.44; In 11: -1.15 -0.96 -2.25; O 81: 2.44 1.28 0.33; O 106: 0.08 2.66 -1.05; In 16: 1.54 1.12 2.17; In 25: -1.22 -0.06 3.08; O 151: -1.25 1.09 -3.02; O 88: 0.24 2.78 2.06; O 70: 2.22 -2.65 -0.77; O 144: 1.39 0.19 -3.54; O 97: -3.62 0.68 1.03; In 21: -3.47 -1.55 0.61; O 77: -2.31 -1.80 2.50; In 26: -1.93 2.88 -1.76", "about_this_form": ["The film doesn't go back once this defect is undone, so its changes include a lasting rearrangement."], "atoms": [{"line": "O 1s of atom 157", "is": "a hydroxyl's O", "neighbours_(and_how_many_O_each_metal_has)": "In at 2.10 Å (6 O), In at 2.11 Å (5 O), In at 2.25 Å (6 O); H at 0.991 Å", "from_the_defect_Å": 0.99, "in_the_perfect_film": "In at 2.00 Å (5 O), In at 2.02 Å (5 O), In at 2.07 Å (6 O)", "moved_from_there_Å": 0.25, "initial-state_shift_in_r²SCAN_eV": 0.66, "of_which_the_change_from_the_perfect_film_eV": 1.58, "shift_with_the_hole_eV": {"r²SCAN": 1.34, "LAK": 1.42, "HSE06": 1.36}}, {"line": "In 3d of atom 16", "is": "the most changed metal within 4 Å", "neighbours": "O at 2.05, 2.12, 2.14, 2.17, 2.23 and 2.63 Å; nearest metal In at 3.13 Å", "from_the_defect_Å": 2.89, "in_the_perfect_film": "O at 2.07, 2.08, 2.08, 2.09 and 2.57 Å; nearest metal In at 3.17 Å", "moved_from_there_Å": 0.27, "initial-state_shift_in_r²SCAN_eV": -0.45, "of_which_the_change_from_the_perfect_film_eV": -0.41, "shift_with_the_hole_eV": {"r²SCAN": -0.37, "LAK": -0.4, "HSE06": -0.4}}], "other_atoms_within_4_Å": {"columns": "the atom (and its neighbours), its distance from the defect in Å, its initial-state shift in r²SCAN, and the change in that from the perfect film, in eV", "rows": ["O 78 (In3) 1.72 -0.29 -0.12", "In 27 (6 O) 2.32 0.14 0.32", "In 20 (6 O, was 5 O) 2.55 -0.60 -0.17", "O 127 (In3Ga) 2.64 -0.10 0.09", "In 11 (5 O) 2.71 -0.11 0.33", "O 81 (In3) 2.77 -0.94 -0.35", "O 106 (In4) 2.86 -0.41 -0.39", "In 25 (5 O) 3.31 0.12 -0.20", "O 151 (In4) 3.44 -0.17 -0.20", "O 88 (In2Ga) 3.47 -0.18 -0.40", "O 70 (In2Zn2) 3.54 -0.19 0.25", "O 144 (In3, was In4) 3.81 -0.67 -0.63", "O 97 (InGaZn) 3.82 -0.20 -0.03", "In 21 (6 O, was 5 O) 3.85 -0.12 -0.05", "O 77 (In3Zn) 3.85 0.38 -0.03", "In 26 (6 O) 3.89 -0.04 -0.15"]}, "initial-state_shifts_in_r²SCAN_of_the_cell's_97_O_other_than_a_hydroxyl's": {"mean_change_from_the_perfect_film_of_the_10_within_4_Å_eV": -0.18, "greatest_eV": {"here": 0.72, "at_the_same_sites_in_the_perfect_film": 0.7}, "number_over_+0.8_eV": {"here": 0, "at_the_same_sites_in_the_perfect_film": 0}}, "rough_addition_to_the_shifts_beside_the_defect_if_it_were_alone,_with_no_background_or_free_carriers,_as_a_point_charge_in_the_film's_calculated_static_permittivity_eV": 0.19, "mean_seconds_for_one_hole_on_16_vCPUs,_with_the_last_two_starting_from_r²SCAN's_orbitals": {"the start in PBEsol": 200, "r²SCAN": 329, "LAK": 448, "HSE06": 1882}, "run_times": ["r²SCAN ground state, with core levels and field gradients, in VASP, 2 runs (168 to 169 atoms): 625 to 1,635 s each on 16 vCPUs (Intel Xeon).", "single points with a core hole in r²SCAN, then LAK, then HSE06, in VASP, 2 runs (169 atoms): 2,770 to 2,949 s each on 16 vCPUs (Intel Xeon).", "LAK ground state, with core levels and field gradients, in VASP (169 atoms): 819 s on 16 vCPUs (AMD EPYC).", "HSE06 ground state, with core levels and field gradients, in VASP (169 atoms): 2,821 s on 16 vCPUs (Intel Xeon)."]}